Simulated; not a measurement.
{"formula": "CsCuNpSe3", "space_group": "Cmcm", "property": "relaxed structure and formation energy", "method": {"name": "r²SCAN+rVV10", "program": "dft", "known_error": "On compounds of Pa to Cm in our tests, with or without rVV10, it missed over 50 measured formation enthalpies by 0.07 to 0.08 eV per atom and 147 volumes by 2.2% on average."}, "notes": ["A learned potential took the relaxation's first steps, and DFT finished it. No distortion of lower symmetry was looked for, except any that an order of spins or orbitals brings, so the crystal may be unstable against one.", "The values with spin–orbit coupling rest on a further run, with no atom moved and the spins started along c. All the others leave it out. With Pa to Cm we haven't tested the coupling's effect on the formation energy against measurement, and it can differ much between functionals and between programs.", "The hull is built from a list of measured and predicted phases of these elements, in the same method. Most of those were relaxed by a learned potential and then loosely by DFT, which in a few left the potential's cell as it was.", "In our tests the cohesive energies of 22 transition metals missed by 0.4 eV per atom on average, and a compound carries its elements' errors in proportion.", "In our tests the cohesive energies of Th to Cm missed by up to 1 eV per atom.", "A label such as Se1 counts that element's sites, in the structure's order.", "The formation energy is relative to bcc Cs, fcc Cu, α-Np and trigonal Se.", "Our list of phases has no other structure of this formula, so none was compared.", "A partly filled 5f shell has several states in r²SCAN, and a calculation can end in one that is up to 0.1 eV per atom above the lowest, with another gap and another ranking of the magnetic orders.", "The moments on neptunium are the spins alone, without the orbital moment, which opposes the spin and is usually as large or larger. The real moments on neptunium, and their order, may be quite different, or they may vanish.", "Neptunium has no stable isotope, so this crystal is radioactive.", "r²SCAN+rVV10 can choose the wrong magnetic order, or give one to a crystal that really has none."], "values": {"formation_energy_eV_per_atom": -1.391, "energy_above_hull_meV_per_atom": 0, "cohesive_energy_eV_per_atom": 4.38, "band_gap_eV": 0.91, "gap_is_direct": false, "least_direct_gap_eV": 1.01, "density_g_per_cm3": 6.45, "volume_Å3_per_atom": 28.77, "magnetic_order": "antiferromagnetic", "kind_of_order_is_decided_in_this_method": true, "net_moment_μB_per_formula_unit": 0.0, "formation_energy_with_spin_orbit_eV_per_atom": -1.382, "band_gap_with_spin_orbit_eV": 0.83, "dimensions_of_bonding": 3, "is_polar": false, "nearest_neighbours_Å": {"Cu–Se": 2.42, "Np–Se": 2.81, "Cs–Se": 3.58}, "neighbours": {"Cs": "8 Se (2 at 3.58, 4 at 3.64 and 2 at 3.83 Å)", "Cu": "4 Se (2 at 2.42 and 2 at 2.49 Å) [CuSe₄ tetrahedron, angles 108 to 115°]", "Np": "6 Se (2 at 2.81 and 4 at 2.84 Å) [NpSe₆ octahedron, angles 87 to 93°]", "Se1": "2 Cu at 2.49 Å (111° apart), 2 Np at 2.81 Å and 2 Cs at 3.58 Å", "Se2": "1 Cu at 2.42 Å, 2 Np at 2.84 Å and 3 Cs (2 at 3.64 and 1 at 3.83 Å)"}, "shortest_distances_of_other_pairs_Å": {"Cu–Np": 3.42}, "lowest_mixture_of_other_formulas": [{"formula": "CsCu2Se2", "space_group": "I4/mmm", "share_of_atoms": 0.417, "formation_energy_eV_per_atom": -0.67, "structure_is_by_analogy": true}, {"formula": "CsNpSe2", "space_group": "P6_3/mmc", "share_of_atoms": 0.25, "formation_energy_eV_per_atom": -1.803, "structure_is_from": "Alexandria"}, {"formula": "Np3Se5", "space_group": "Pnma", "share_of_atoms": 0.167, "formation_energy_eV_per_atom": -1.8, "structure_is_from": "the Materials Project"}, {"formula": "CsNp2Se5", "space_group": "Cmcm", "share_of_atoms": 0.167, "formation_energy_eV_per_atom": -1.565, "structure_is_by_analogy": true}], "energy_above_that_mixture_meV_per_atom": -100}, "structure": {"cell": {"a": 4.121, "b": 15.676, "c": 10.689}, "sites": [["Cs", "4c", 0, 0.2586, 0.25], ["Cu", "4c", 0, 0.5349, 0.25], ["Np", "4a", 0, 0, 0], ["Se", "4c", 0, 0.9453, 0.25], ["Se", "8f", 0, 0.3821, 0.5589]], "relaxed_in": "r²SCAN+rVV10", "before_relaxation": {"source": "a calculated one from the Open Quantum Materials Database", "space_group": "Cmcm", "cell": {"a": 4.147, "b": 15.979, "c": 10.689}, "sites": [["Cs", "4c", 0, 0.2589, 0.25], ["Cu", "4c", 0, 0.5344, 0.25], ["Np", "4a", 0, 0, 0], ["Se", "4c", 0, 0.9449, 0.25], ["Se", "8f", 0, 0.3838, 0.5562]]}}, "notes_on_the_results": {"notes": ["Through its 4 Se, Cu shares edges with 4 Np, and corners with 2 Cu (Cu–Se–Cu 111°). Through its 6 Se, Np shares edges with 4 Cu and 2 Np, and corners with 2 Np (Np–Se–Np 144°). That count leaves out Cs.", "The relaxed crystal is itself among the listed phases, one built by analogy with a form of CsCuUSe₃.", "The band gap is indirect, from Γ to a point near k = (0.48, 0, 0.5). The least direct gap lies at the zone-boundary point k = (0.5, 0.5, 0). r²SCAN puts the filled 5f levels of neptunium too high and the empty ones too low, so the real gap may be much wider than r²SCAN's. Here k is in the reciprocal axes of the conventional cell."]}, "run_times": {"relaxation_and_ground_state": ["r²SCAN+rVV10 single point (12 atoms, 48 k-points, spin-polarised): 12 min on 4 vCPUs (Intel Xeon).", "r²SCAN+rVV10 single point, 15 runs (spin-polarised): from 28 s (12 atoms, 120 k-points, light settings) to 8.8 min (12 atoms, 288 k-points) on 16 vCPUs, summing to 36 min.", "r²SCAN+rVV10 relaxation, 3 runs (12 atoms, spin-polarised): from 52 s (120 k-points, 2 steps) to 3.3 min (81 k-points, 6 steps) on 16 vCPUs, summing to 6.0 min.", "r²SCAN+rVV10 single point with band energies, 3 runs (12 atoms, spin-polarised): from 89 s (48 k-points, bands at 13 k-points) to 3.6 min (120 k-points, bands at 140 k-points) on 16 vCPUs, summing to 7.5 min.", "r²SCAN+rVV10+SOC single point with band energies (12 atoms, 48 k-points, bands at 13 k-points): 7.5 min on 16 vCPUs (Intel Xeon).", "Together these used 16 vCPU-hours."]}}